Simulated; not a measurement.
{"formula": "Ba2Ru3O9", "space_group": "I23", "property": "surface energy and work function", "of": {"face": "(1 1 0)", "terminations": ["O, with Ru at 1.05 Å beneath it as cut", "O, with O at 0.38 Å and BaRuO4 at 0.54 Å beneath it as cut"]}, "method": {"name": "r²SCAN on a slab", "program": "dft", "known_error": "In our r²SCAN tests on four faces of Fe and Ni, work functions were 0.25 to 1.0 eV too low, and Fe's mean surface energy matched measurement; other magnets' are untested."}, "notes": ["The slab was started in the crystal's magnetic order, and no other was tried at the face.", "The surface stress is rough: in our test on one face of a metal, it went from 0.8 to 1.9 N/m with the mesh and the thickness.", "The moments are sizes, for each element's outermost atoms, however deep those lie. Each is within a sphere whose radius is about 0.4 of its atom's shortest bond, so a change in that bond at the face changes the value by that alone.", "The cut isn't flat, but goes round some atoms.", "The cut breaks 11.2 Ba–O (2.64 to 2.94 Å) and 6.4 Ru–O (1.95 Å) bonds per nm², for the two new faces together.", "The slab's two sides differ, so its energy and stress are their means, and any pair of numbers is in the order of the terminations.", "The slab is bare and stoichiometric. A learned potential (PET-OMat) chose its cut and starting positions, from which r²SCAN relaxed it, with its middle held. A reconstruction may have been missed, and no other thickness was tried.", "The remaining notes are on the crystal's structure and ground state.", "Without a U, r²SCAN can turn an insulating oxide or halide with moments into a metal.", "r²SCAN can give a metal moments that are too large, or that the real one lacks, and can choose the wrong order."], "caution": "Some of these results are doubtful; see the notes after them.", "values": {"mean_surface_energy_J_per_m2": 0.93, "work_function_eV": [4.19, 5.04], "mean_tensile_surface_stress_averaged_over_directions_N_per_m": 0.3, "outer_atoms_move_out_from_slab_middle_A": [{"O": 0.32}, {"O": -0.03}], "moment_within_spheres_of_topmost_atoms_μB": [{"Ru": 0.38}, {"Ru": 0.64}], "their_moment_within_spheres_in_the_crystal_μB": [{"Ru": 1.29}, {"Ru": 1.29}]}, "structure": {"cell": {"a": 9.404}, "sites": [["Ba", "8c", 0.1881, 0.1881, 0.1881], ["Ru", "12e", 0.3495, 0.5, 0], ["O", "12d", 0.3515, 0, 0], ["O", "24f", 0.0156, 0.3507, 0.7066]], "relaxed_in": "r²SCAN", "starting_structure": "a guess, made by putting other elements into another crystal's structure, and relaxing or resizing it with learned potentials", "slab": {"atoms": 112, "thickness_A": 13.3, "surface_cell": {"a": 9.4, "b": 13.3, "gamma": 90.0}}}, "ground_state": {"method": "r²SCAN", "program": "dft", "energy_above_hull_meV_per_atom": 0, "magnetic_order": "antiferromagnetic"}, "notes_on_the_results": {"notes": ["Relaxing moves O atoms by up to 1.4 Å, so the values are of a face that has rearranged, and may no longer end as it was cut.", "Another cut of this face gives 0.94 J/m², as the mean of its two sides.", "The remaining notes are on the crystal's structure and ground state.", "The ground state leaves out spin–orbit coupling, which is strong on Ru, and can change or remove the moments, and with them the order and any gap."]}, "run_times": {"this_property": ["The learned potential PET-OMat, first guess at the structure, which DFT may not use (56 atoms): 9 s on 4 vCPUs (AMD EPYC).", "The learned potential PET-OMat, screening and relaxations of candidate slabs, 6 runs: from 7 s (at most 96 atoms) to 3.6 min (at most 160 atoms, 3 faces) on 16 vCPUs, summing to 7.9 min.", "r²SCAN relaxation in a fixed cell, 4 runs (112 atoms, spin-polarised, cell with vacuum): from 7.1 min (9 k-points, 11 steps) to 22 min (12 k-points, 12 steps) on 16 vCPUs (AMD EPYC), summing to 58 min.", "r²SCAN single point, 7 runs (spin-polarised): from 4.7 min (112 atoms, 25 k-points, cell with vacuum) to 24 min (112 atoms, 30 k-points, cell with vacuum) on 16 vCPUs (AMD EPYC), summing to 78 min.", "Together these used 39 vCPU-hours.", "These runs were for 4 cuts of its faces together."]}}